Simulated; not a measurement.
{"formula": "Nd2CuO4", "space_group": "I4/mmm", "property": "each d shell's own U and V, and the gap and moments with them", "method": {"name": "linear response for U and V in r²SCAN, starting from the crystal as relaxed in r²SCAN+U (U = 3 eV on Cu)", "program": "dft", "settings": {"element": "Cu"}, "run_in": "r²SCAN+U+V", "as_run": ["The DFT code calculated U and V by linear response in r²SCAN, from small finite shifts of the levels, in the ground state's magnetic order and with no atom moved, and repeated that until they were self-consistent."], "by_quantity": ["band gap, spin moment of Cu: r²SCAN with its own U and V"], "in_general": "U, the repulsion within a d shell, and V, that with the ligands' p shells, come from their occupations' response to shifted levels, self-consistently in r²SCAN, on the ground state's structure and magnetic order. A U belongs to its functional and orbitals, here the 2+ ions'. Gaps missed measured ones by 0.4 eV on average in chlorides, bromides and chalcogenides, and 1 in oxides. MnF₂'s is over 3 eV too narrow. The DFT code calculates the states, their responses and each U and V. Our own scripts take means, gaps and orbitals' shares from its outputs, and the middle of any V that it gives only as a range.", "caveats": ["U and V are calculated, but the orbitals on which they act were chosen here partly for giving gaps nearer to some measured ones, perhaps including this crystal's.", "Our PAW files hold the 4f electrons of Nd in the core, as those of a trivalent ion, so its 4f moments and levels are left out unless a method treats that shell by name."]}, "notes": ["The DFT code calculated U and V by linear response in r²SCAN, from small finite shifts of the levels, in the ground state's magnetic order and with no atom moved, and repeated that until they were self-consistent."], "values": {"mean_U_by_linear_response_in_r²SCAN_in_eV": 7.4, "mean_V_to_the_ligands_by_linear_response_in_r²SCAN_in_eV": 0.88, "band_gap_by_r²SCAN+U+V_in_eV": 2.21, "band_gap_by_r²SCAN+U_with_its_own_U_and_no_V_in_eV": 2.18, "largest_moment_of_an_atom_by_r²SCAN+U+V_in_μB": 0.7}, "structure": {"cell": {"a": 3.957, "c": 12.247}, "sites": [["Nd", "4e", 0, 0, 0.351], ["Cu", "2a", 0, 0, 0], ["O", "4c", 0, 0.5, 0], ["O", "4d", 0, 0.5, 0.25]], "relaxed_in": "r²SCAN+U (U = 3 eV on Cu)", "starting_structure": "a measured one from the Crystallography Open Database"}, "notes_on_the_results": {"notes": ["U: Cu 7.40 eV. V: Cu–O 0.88 eV at 1.98 Å.", "Raising the d levels of one Cu atom drives electrons out of its shell at 0.0871 per eV with the potential held, and at 0.0538 once the other electrons have responded. U is roughly the difference of those two rates' reciprocals.", "Occupations of the natural d orbitals, out of 1: Cu, 9.21 electrons, majority 0.99 × 5 and minority 0.99 × 3, 0.97, 0.30.", "Band gap: U and V give 2.21 eV, the same U alone gives 2.18 eV, and plain r²SCAN gives 0.29 eV.", "Moments within atomic spheres, with U and V, with the same U alone and with neither, in turn: Cu 0.70, 0.73 and 0.49 μB.", "Within 0.3 eV of the k-mesh's band edges, the valence band is 94% O p, and the conduction band 71% Cu d, 4% O p and 24% other orbitals. Here d is counted on the 2+ ions' orbitals, and the other orbitals are all the rest, such as s bands and the other cations' empty shells. So large a U sinks the filled d levels too far: the top came out mostly O p even in oxides whose real top is a 3d shell's, such as LiCoO₂, so this can't show whether the real top is d or p."]}, "run_times": {"this_calculation": ["r²SCAN+U+V self-consistent Hubbard parameters by finite-difference linear response in the cell and a supercell, with ground states and bands (112 atoms, 1 k-point, spin-polarised): 7.7 min on 60 vCPUs (Intel Xeon)."]}}